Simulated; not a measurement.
{"formula": "Y4O4Se3", "space_group": "Amm2", "property": "band gap under pressure", "method": {"name": "r²SCAN, from cells of slightly less and more volume with the shape and atoms relaxed, at 0 K", "program": "dft", "known_error": "In our tests of r²SCAN on nine mostly stiff crystals without moments, the gap's dE/d ln V was on average 1.0 eV from the measured one and its dE/dP 7 meV per GPa, though a soft crystal's error per GPa can be many times that."}, "notes": ["The remaining notes are on the crystal's structure and ground state.", "The gap in r²SCAN is typically 20 to 30% too narrow, by our tests."], "values": {"gap_slope_with_pressure_meV_per_GPa": 13.4, "gap_slope_with_log_volume_eV": -1.27, "least_direct_gap_slope_with_log_volume_eV": -1.27, "hydrostatic_bulk_modulus_GPa": 94.8}, "structure": {"cell": {"a": 8.306, "b": 3.843, "c": 12.414}, "sites": [["Y", "2a", 0, 0, 0], ["Y", "2b", 0.5, 0, 0.016], ["Y", "4c", 0.2378, 0, 0.676], ["O", "2a", 0, 0, 0.5861], ["O", "2b", 0.5, 0, 0.6126], ["O", "4c", 0.2451, 0, 0.0816], ["Se", "2a", 0, 0, 0.3105], ["Se", "4c", 0.3521, 0, 0.3504]], "relaxed_in": "r²SCAN", "starting_structure": "a calculated one from the Alexandria database"}, "ground_state": {"method": "r²SCAN", "program": "dft", "energy_above_hull_meV_per_atom": 1, "band_gap_eV": 1.52, "magnetic_order": "none"}, "notes_on_the_results": {"notes": ["With 2% less and more volume (steps of 0.02 in ln V), and the shape and atoms relaxed, the pressure changes by +1.98 and −1.82 GPa, which is a bulk modulus of 94.8 GPa. Each 1% of volume changes a by 0.31%, b by 0.26% and c by 0.44%.", "The r²SCAN gap changes by +26 meV when squeezed and by −25 meV when stretched, so dE/d ln V is −1.27 eV and dE/dP is 13.4 meV per GPa.", "The gap stays direct, so the least direct gap has nearly the same slope."]}, "run_times": {"this_property": ["r²SCAN relaxation in a fixed cell, 6 runs (11 atoms, 240 k-points): from 19 s (2 steps) to 34 s (5 steps) on 16 vCPUs (AMD EPYC), summing to 2.4 min.", "r²SCAN single point with band energies, 3 runs (11 atoms, 48 k-points, bands at 28 k-points): 16 to 18 s each on 4 vCPUs (AMD EPYC), summing to 52 s.", "Together these used 42 vCPU-minutes."]}}